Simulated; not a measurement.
{"formula": "Ag2CdSnS4", "space_group": "I-42m", "property": "Seebeck coefficient against doping and temperature", "of": {"carriers": "holes"}, "method": {"name": "Boltzmann equation at a constant relaxation time, on HSE06's bands with spin–orbit coupling, as our own script fitted them to its levels and r²SCAN's", "program": "The DFT code and BoltzTraP2 26.3.1", "known_error": "In our tests on 16 doped crystals with gaps under 1 eV in r²SCAN, it missed 66 measured coefficients by 20 μV/K in the median, and nine in ten by under 70."}, "notes": ["BoltzTraP2 interpolated the bands from 113 k-points that symmetry leaves distinct, and misses further points near the edges by about 1 meV.", "Each mass is that of one parabolic band with as many holes and the same conductivity or Seebeck coefficient.", "The values without an axis are for grains of all orientations side by side.", "While one sign of carrier conducts, the coefficient depends on how the relaxation time changes with energy, and not on its length. The second set of values has scattering in proportion to the density of states, which in doped crystals missed measurements by more, nearly always falling short, and sometimes had the wrong sign.", "Doping only moves the Fermi level in the static crystal's bands, which is crude at 10²¹ per cm³. Phonon drag and polarons are left out, and whether the crystal can be so doped or so heated isn't calculated.", "The remaining notes are on the crystal's structure and ground state.", "r²SCAN+rVV10 puts Cu's and Ag's filled d levels too high, so such a compound's gap is typically 0.6 to 1.1 eV too narrow, and can close."], "caution": "Some of these results are doubtful; see the notes after them.", "structure": {"cell": {"a": 5.705, "c": 11.887}, "sites": [["Ag", "4d", 0, 0.5, 0.25], ["Cd", "2a", 0, 0, 0], ["Sn", "2b", 0, 0, 0.5], ["S", "8i", 0.24, 0.24, 0.3784]], "relaxed_in": "r²SCAN+rVV10", "starting_structure": "a calculated one from the Alexandria database"}, "values": {"net_doping_per_cm3": [1e+18, 1e+19, 1e+20, 1e+21], "seebeck_coefficient_microvolt_per_K": {"300 K": [550, 354, 174, 66], "600 K": [663, 465, 274, 125], "900 K": [732, 535, 340, 168]}, "seebeck_coefficient_with_scattering_by_density_of_states_microvolt_per_K": {"300 K": [462, 271, 114, 16], "600 K": [576, 379, 191, 47], "900 K": [598, 443, 250, 85]}, "seebeck_coefficient_by_axis_microvolt_per_K": {"a": {"300 K": [555, 359, 177, 67], "600 K": [668, 470, 278, 129], "900 K": [737, 540, 345, 172]}, "c": {"300 K": [542, 346, 166, 62], "600 K": [653, 455, 265, 115], "900 K": [720, 523, 328, 156]}}, "conductivity_over_relaxation_time_1e18_per_ohm_m_s": {"300 K": [0.032, 0.32, 3.1, 26], "600 K": [0.029, 0.29, 2.8, 24], "900 K": [0.025, 0.25, 2.5, 22]}, "conductivity_over_relaxation_time_by_axis_1e18_per_ohm_m_s": {"a": {"300 K": [0.031, 0.31, 3.1, 27], "600 K": [0.029, 0.29, 2.9, 25], "900 K": [0.026, 0.26, 2.6, 23]}, "c": {"300 K": [0.034, 0.33, 3.1, 24], "600 K": [0.028, 0.28, 2.7, 22], "900 K": [0.023, 0.23, 2.3, 19]}}, "undoped_seebeck_coefficient_microvolt_per_K": {"900 K": -490}, "undoped_seebeck_coefficient_with_scattering_by_density_of_states_microvolt_per_K": {"900 K": -724}, "undoped_seebeck_coefficient_by_axis_microvolt_per_K": {"a": {"900 K": -485}, "c": {"900 K": -500}}, "undoped_conductivity_over_relaxation_time_1e18_per_ohm_m_s": {"900 K": 0.0019}, "undoped_conductivity_over_relaxation_time_by_axis_1e18_per_ohm_m_s": {"a": {"900 K": 0.0019}, "c": {"900 K": 0.0018}}, "undoped_carriers_of_each_sign_per_cm3": {"900 K": 1.2e+16}, "fermi_level_below_the_valence_band_top_eV": {"300 K": [-0.09, -0.03, 0.05, 0.2], "600 K": [-0.25, -0.13, 0.0, 0.17], "900 K": [-0.44, -0.27, -0.08, 0.14]}, "conductivity_mass_in_electron_masses": {"300 K": [0.88, 0.89, 0.91, 1.1], "600 K": [0.98, 0.99, 1.0, 1.2], "900 K": [1.1, 1.1, 1.1, 1.3]}, "seebeck_mass_in_electron_masses": {"300 K": [1.6, 1.6, 1.6, 2.2], "600 K": [1.9, 1.9, 1.9, 2.4], "900 K": [2.1, 2.1, 2.2, 2.4]}, "highest_power_factor_over_relaxation_time_1e10_W_per_m_K2_s": {"300 K": 11, "600 K": 38, "900 K": 62}, "doping_at_that_power_factor_per_cm3": {"300 K": 1e+21, "600 K": 1e+21, "900 K": 1e+21}, "seebeck_coefficient_at_that_power_factor_microvolt_per_K": {"300 K": 66, "600 K": 125, "900 K": 168}, "with_a_coefficient_of_at_least_100_microvolt_per_K": {"highest_power_factor_over_relaxation_time_1e10_W_per_m_K2_s": {"300 K": 10}, "doping_at_that_power_factor_per_cm3": {"300 K": 3e+20}, "seebeck_coefficient_at_that_power_factor_microvolt_per_K": {"300 K": 105}}, "gap_of_these_bands_eV": 1.31}, "ground_state": {"method": "r²SCAN+rVV10", "program": "dft", "energy_above_hull_meV_per_atom": 13, "magnetic_order": "none"}, "notes_on_the_results": {"notes": ["The bands are r²SCAN's, corrected by a fit to HSE06's own levels at 53 k-points. Near the edges the fit misses a point that is left out of it by about 2 meV, on average.", "The bands have a gap of 1.31 eV, against a gap of 0.63 eV in r²SCAN with spin–orbit coupling.", "Within 0.3 eV of their top, the valence bands have maxima at Γ (one valley), at Γ (one valley, 0.03 eV lower) and at the zone-boundary point k = (0.5, 0.5, 0) (one valley, 0.28 eV lower). Here k is in the reciprocal axes of the conventional cell. Valleys with a barrier of under 15 meV between them count as one.", "At 900 K and light doping, the undoped crystal's own electrons and holes shrink the second set's values, which then hang on the gap.", "The undoped values hang on the gap, and the coefficient above all on the assumption that electrons and holes have the same relaxation time. At 900 K they hold only for a perfect crystal, since a real one's defects can outnumber so few carriers. At 300 and 600 K the gap is too wide for the sums to give them.", "The highest power factor is sought among the dopings of 10¹⁷ to 10²¹ per cm³ that give the coefficient the carriers' own sign, and leave the Fermi level within 0.5 eV of the gap. At 300, 600 and 900 K it is still rising at one of those limits. At 300 K its coefficient is under 100 μV/K in size, so the carriers' own conduction of heat would leave a poor thermoelectric.", "The remaining notes are on the crystal's structure and ground state.", "Another structure of this formula, one from OQMD in space group Pc, lies 7 meV per atom below the crystal."]}, "run_times": {"this_property": ["r²SCAN single point, 2 runs (8 atoms): 8 s (75 k-points) and 12 s (200 k-points) on 4 vCPUs (AMD EPYC).", "r²SCAN single point with band energies, 2 runs (8 atoms, 147 k-points): 12 s (bands at 3 k-points) and 25 s (bands at 70 k-points) on 4 vCPUs (AMD EPYC).", "r²SCAN+SOC single point with band energies, 4 runs (8 atoms, 5×5×5 k-mesh): from 13 s (bands at 12 k-points) to 26 s (bands at 77 k-points) on 16 vCPUs (AMD EPYC), summing to 74 s.", "r²SCAN+SOC single point with band energies, 2 runs (8 atoms, 5×5×5 k-mesh): 21 s (bands at 2 k-points) and 23 s (bands at 5 k-points) on 4 vCPUs (AMD EPYC).", "Gaussian-process model of a hybrid's correction to the bands, 3 runs: 1 to 2 s each on 4 vCPUs (AMD EPYC), summing to 4 s.", "HSE06+SOC single point with band energies, 2 runs (8 atoms, 16 k-points, light settings): 3.3 min (bands at 28 k-points) and 4.4 min (bands at 20 k-points) on 16 vCPUs (AMD EPYC).", "BoltzTraP2, band interpolation and Boltzmann transport (8 atoms, 8 bands, 113 irreducible k-points): 6 s on 4 vCPUs (AMD EPYC).", "BoltzTraP2, band interpolation and search for valleys (8 atoms, 8 bands, 113 irreducible k-points): 7 s on 4 vCPUs (AMD EPYC).", "Together these used 2.5 vCPU-hours."]}}